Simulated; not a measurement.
{"formula": "Y2CrSbO7", "space_group": "Imma", "property": "electronic permittivity and Born charges", "method": {"name": "HSE06 perturbation theory, with the ions held, on the structure from r²SCAN+U (U = 1 eV on Cr), in its magnetic order", "program": "dft", "known_error": "In our tests of HSE06 on 15 magnetic insulators, beside four in which it gave no value or didn't finish, the electronic permittivity was typically 6% from the measured one, and no crystal's mean error was much over 10%, except in two compounds of Eu, whose values were 20 and 51% too high."}, "notes": ["The indices and the reflectance, at normal incidence, hold well below the gap and above the vibrations, and the polarisability is by Clausius and Mossotti's relation. A single permittivity is a mean over directions, and the single index and the reflectance follow from the mean electronic permittivity. The principal indices are listed lowest first, and the birefringence is their spread.", "Tensors have x along a and y in the plane of a and b, and a Born tensor is that of the atom at its site's listed position, with a row for each direction of the field. An element's sites are numbered in the structure's order.", "The structure's stability wasn't tested in HSE06.", "The values leave out spin–orbit coupling.", "The remaining notes are on the crystal's structure and ground state.", "In our tests on oxides, the gap in r²SCAN with a U missed measured ones by 0.5 eV on average, and was about as often too wide as too narrow.", "r²SCAN+U can choose the wrong magnetic order, or give one to a crystal that really has none."], "caution": "The crystal's structure or ground state is in some doubt; see the notes after the results.", "structure": {"cell": {"a": 7.186, "b": 7.253, "c": 10.154}, "sites": [["Y", "4a", 0, 0, 0], ["Y", "4c", 0.25, 0.25, 0.25], ["Cr", "4d", 0.25, 0.25, 0.75], ["Sb", "4b", 0, 0, 0.5], ["O", "4e", 0, 0.25, 0.1277], ["O", "4e", 0, 0.25, 0.4197], ["O", "4e", 0, 0.25, 0.8387], ["O", "16j", 0.2039, 0.0387, 0.6261]], "relaxed_in": "r²SCAN+U (U = 1 eV on Cr)", "starting_structure": "a calculated one from the Materials Project"}, "values": {"electronic_permittivity": 4.08, "refractive_index": 2.02, "principal_refractive_indices": [2.002, 2.012, 2.048], "birefringence": 0.046, "reflectance_below_the_gap": 0.114, "electronic_polarisability_Å3_per_formula_unit": 16.0, "electronic_permittivity_tensor": [[4.2, 0, 0], [0, 4.01, 0], [0, 0, 4.05]], "born_charges_e": [{"site": "Y1", "mean": 3.85, "tensor": [[3.72, 0, 0], [0, 3.98, -0.05], [0, -0.08, 3.84]]}, {"site": "Y2", "mean": 3.88, "tensor": [[3.96, 0, 0.16], [0, 3.8, 0], [0.14, 0, 3.88]]}, {"site": "Cr", "mean": 3.29, "tensor": [[3.25, 0, -0.56], [0, 3.49, 0], [-0.57, 0, 3.14]]}, {"site": "Sb", "mean": 4.91, "tensor": [[5.0, 0, 0], [0, 4.81, -0.36], [0, -0.15, 4.92]]}, {"site": "O1", "mean": -2.59, "tensor": [[-2.7, 0, 0], [0, -2.48, 0], [0, 0, -2.59]]}, {"site": "O2", "mean": -2.31, "tensor": [[-1.8, 0, 0], [0, -3.01, 0], [0, 0, -2.11]]}, {"site": "O3", "mean": -2.36, "tensor": [[-3.11, 0, 0], [0, -1.87, 0], [0, 0, -2.1]]}, {"site": "O4", "mean": -2.17, "tensor": [[-2.08, -0.09, -0.32], [-0.15, -2.18, -0.38], [-0.35, -0.36, -2.25]]}]}, "ground_state": {"method": "r²SCAN+U", "program": "dft", "energy_above_hull_meV_per_atom": 0, "magnetic_order": "ferromagnetic", "kind_of_order_is_decided_in_this_method": false}, "notes_on_the_results": {"notes": ["The remaining notes are on the crystal's structure and ground state.", "The magnetic order is undecided, since the lowest states are too close to rank with confidence.", "The gap depends on the order: in r²SCAN+U and on the same k-points, another state, with opposed spins and no net moment, has a gap that is 0.12 eV wider."]}, "run_times": {"this_property": ["HSE06 single point (22 atoms, 16 k-points, spin-polarised): 34 s on 16 vCPUs (AMD EPYC).", "HSE06 DFPT permittivity and Born charges with their ground state (22 atoms, 16 k-points, further k-points of its own for the field's response, spin-polarised): 3.1 min on 32 vCPUs (AMD EPYC).", "Together these used 1.8 vCPU-hours."]}}